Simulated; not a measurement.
{"formula": "Ag3VTe4", "space_group": "Pmn2_1", "property": "band gap", "method": {"name": "HSE06, without phonons or spin–orbit coupling, but for the values that name the coupling", "program": "dft", "known_error": "In our tests on nine compounds of Cu with an early transition metal, HSE06 was usually too wide, by 0.3 eV on average, and in two such oxides of Ag it was within 0.25."}, "notes": ["The change that spin–orbit coupling makes to the gap is from HSE06 made self-consistent with it.", "Coordinates of k are in the reciprocal axes of the conventional cell."], "structure": {"cell": {"a": 8.618, "b": 7.554, "c": 7.394}, "sites": [["Ag", "2a", 0, 0.153, 0], ["Ag", "4b", 0.2493, 0.3245, 0.494], ["V", "2a", 0, 0.8243, 0.5118], ["Te", "2a", 0, 0.1346, 0.6284], ["Te", "2a", 0, 0.8262, 0.175], ["Te", "4b", 0.2395, 0.6685, 0.6235]], "relaxed_in": "r²SCAN+rVV10", "starting_structure": "a calculated one from the Alexandria database"}, "values": {"band_gap_eV": 0.61, "gap_type": "indirect", "valence_top_at": "zone-boundary point k = (0, 0.5, 0)", "conduction_bottom_at": "zone-boundary point k = (0.5, 0.5, 0.5)", "least_direct_gap_eV": 0.86, "least_direct_gap_at": "zone-boundary point k = (0, 0.5, 0)", "band_gap_with_spin_orbit_eV": 0.57, "least_direct_gap_with_spin_orbit_eV": 0.84}, "ground_state": {"method": "r²SCAN+rVV10", "program": "dft", "energy_above_hull_meV_per_atom": 161, "band_gap_eV": 0.21, "band_gap_with_spin_orbit_eV": 0.2, "magnetic_order": "none"}, "notes_on_the_results": {"notes": ["The remaining notes are on the crystal's structure and ground state.", "Another structure of this formula, one built by analogy with a form of Cu₃VTe₄, in space group P-43m, lies 56 meV per atom below the crystal."]}, "run_times": {"this_property": ["HSE06 single point with band energies, 2 runs (16 atoms, 36 k-points): 51 s (bands at 8 k-points) and 67 s (bands at 4 k-points) on 32 vCPUs (Intel Xeon).", "HSE06 single point with band energies (16 atoms, 8 k-points, bands at 1 k-point): 27 s on 16 vCPUs (Intel Xeon).", "HSE06 single point (16 atoms, 36 k-points): 37 s on 32 vCPUs (Intel Xeon).", "HSE06+SOC single point with band energies (16 atoms, 8 k-points, bands at 1 k-point): 2.4 min on 32 vCPUs (Intel Xeon).", "Together these used 2.8 vCPU-hours."]}}